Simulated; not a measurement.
{"formula": "SrPt2Cu3", "space_group": "P6/mmm", "property": "plasma frequency and Fermi velocity", "method": {"name": "r²SCAN", "program": "The DFT code and BoltzTraP2 26.3.1", "known_error": "In our tests on 28 metals, its plasma frequencies missed the measured ones by 13% in the median and were mostly too high, most of all in the magnets Fe and FeSn, at 1.7 and 2.6 times the measured."}, "notes": ["BoltzTraP2 interpolated the bands from 396 irreducible k-points. The sums over the Fermi surface are at 300 K, without spin–orbit coupling. The plasma frequency is Drude's, unscreened. All electrons are taken to have one mean free path λ, which isn't calculated. Correlations that make electrons heavier are left out."], "values": {"plasma_frequency_eV": 5.24, "rms_fermi_velocity_1e5_m_per_s": 7.6, "resistivity_times_mean_free_path_1e-16_ohm_m2": 14.1, "lowest_plasma_frequency_eV": 4.85, "highest_plasma_frequency_eV": 5.94, "resistivity_times_mean_free_path_along_best_axis_1e-16_ohm_m2": 11.4, "resistivity_times_mean_free_path_along_worst_axis_1e-16_ohm_m2": 15.9}, "structure": {"cell": {"a": 5.322, "c": 4.138}, "sites": [["Sr", "1a", 0, 0, 0], ["Pt", "2c", "1/3", "2/3", 0], ["Cu", "3g", 0.5, 0, 0.5]], "relaxed_in": "r²SCAN", "starting_structure": "a calculated one from the Alexandria database"}, "ground_state": {"method": "r²SCAN", "program": "dft", "energy_above_hull_meV_per_atom": 93, "magnetic_order": "none"}, "notes_on_the_results": {"notes": ["The plasma frequency is 4.85 eV in the ab plane and 5.94 along c, with a root mean square of 5.24. On their own k-mesh, these sums have 0.31 states per eV and atom at the Fermi level.", "The resistivity times λ is 15.9 × 10⁻¹⁶ Ω m² in the ab plane and 11.4 along c, with a harmonic mean of 14.1."]}, "run_times": {"this_property": ["r²SCAN single point with band energies, 4 runs (6 atoms, 640 k-points): from 11 s (bands at 180 k-points) to 25 s (bands at 320 k-points) on 4 vCPUs (AMD EPYC), summing to 68 s.", "r²SCAN single point with band energies (6 atoms, 640 k-points, bands at 396 k-points): 7 s on 16 vCPUs (AMD EPYC).", "BoltzTraP2, band interpolation and Boltzmann transport, 3 runs (6 atoms, 5 bands): from 10 s (396 irreducible k-points) to 14 s (72 irreducible k-points) on 4 vCPUs (AMD EPYC), summing to 36 s.", "Together these used 8.8 vCPU-minutes."]}}